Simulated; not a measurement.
{"formula": "In2ZrBr6", "space_group": "P4/mnc", "property": "infrared spectrum", "method": {"name": "r²SCAN+rVV10, from the harmonic vibrations at Γ and the Born charges, with the response to a field in r²SCAN", "program": "dft", "known_error": "In our tests of r²SCAN on 200 measured infrared and Raman lines of 41 crystals, half of the frequencies were within 1.6% and nine in ten within 7%, soft ones worst, but no intensity was compared with a measurement."}, "notes": ["By symmetry, the optical modes are 3A1g + 3B1g + 2B2g + 6Eg, seen in Raman spectra alone; 3A2u + 9Eu, seen in infrared spectra alone; and 3A1u + 4A2g + 2B1u + B2u, seen in neither.", "Only a few kinds of bond are examined in naming a mode's motion, so it may also stretch others.", "The lines are at their harmonic, transverse frequencies, and a negative one is imaginary. Stability away from Γ wasn't calculated. Intensities are areas, averaged over directions and for a mole of the formula as it's written. A relative one has the largest as 100, and is null where symmetry forbids the line. Brackets give the direction of the field that is absorbed. Only the main shares of the kinetic energy are given.", "The remaining notes are on the crystal's structure and ground state.", "A real form can lie above another if it is made at high pressure or temperature. DFT can also misrank two forms, as r²SCAN puts rutile above anatase, and hcp Co above bcc.", "The gap of a halide in r²SCAN+rVV10 is typically 25 to 35% too narrow, by our tests."], "caution": "Some of these results are doubtful; see the notes after them.", "structure": {"cell": {"a": 7.206, "c": 10.891}, "sites": [["In", "4d", 0, 0.5, 0.25], ["Zr", "2a", 0, 0, 0], ["Br", "4e", 0, 0, 0.2424], ["Br", "8h", 0.1943, 0.3071, 0]], "relaxed_in": "r²SCAN+rVV10", "starting_structure": "a calculated one from the Materials Project"}, "values": {"infrared_active_lines": 12, "strongest_line_cm-1": 226, "its_intensity_km_per_mol": 643, "total_intensity_km_per_mol": 1497, "highest_polar_longitudinal_frequency_cm-1": 255, "lines": [{"frequency_cm-1": -20, "symmetry": "Eg", "relative_intensity": null, "raman_active": true, "kinetic_energy": "Br 58%, In 42%", "motion": "turns ZrBr₆ groups"}, {"frequency_cm-1": 14, "symmetry": "Eu (⊥ c)", "relative_intensity": 21, "raman_active": false, "kinetic_energy": "In 73%, Br 24%"}, {"frequency_cm-1": 18, "symmetry": "Eg", "relative_intensity": null, "raman_active": true, "kinetic_energy": "In 96%"}, {"frequency_cm-1": 20, "symmetry": "Eu (⊥ c)", "relative_intensity": 12, "raman_active": false, "kinetic_energy": "In 86%"}, {"frequency_cm-1": 21, "symmetry": "B1u", "relative_intensity": null, "raman_active": false, "kinetic_energy": "In 92%"}, {"frequency_cm-1": 22, "symmetry": "A2u (∥ c)", "relative_intensity": 26, "raman_active": false, "kinetic_energy": "In 71%, Br 25%"}, {"frequency_cm-1": 28, "symmetry": "Eg", "relative_intensity": null, "raman_active": true, "kinetic_energy": "In 58%, Br 42%"}, {"frequency_cm-1": 33, "symmetry": "B1g", "relative_intensity": null, "raman_active": true, "kinetic_energy": "In 99%"}, {"frequency_cm-1": 33, "symmetry": "Eu (⊥ c)", "relative_intensity": 2, "raman_active": false, "kinetic_energy": "Br 83%", "motion": "shifts ZrBr₆ groups"}, {"frequency_cm-1": 38, "symmetry": "A2g", "relative_intensity": null, "raman_active": false, "kinetic_energy": "Br 80%, In 20%", "motion": "turns ZrBr₆ groups"}, {"frequency_cm-1": 52, "symmetry": "Eg", "relative_intensity": null, "raman_active": true, "kinetic_energy": "Br 96%", "motion": "turns ZrBr₆ groups"}, {"frequency_cm-1": 54, "symmetry": "Eu (⊥ c)", "relative_intensity": 0, "raman_active": false, "kinetic_energy": "Br 97%", "motion": "bends ZrBr₆ groups"}, {"frequency_cm-1": 56, "symmetry": "A1g", "relative_intensity": null, "raman_active": true, "kinetic_energy": "Br 100%", "motion": "turns ZrBr₆ groups"}, {"frequency_cm-1": 57, "symmetry": "B1u", "relative_intensity": null, "raman_active": false, "kinetic_energy": "Br 92%", "motion": "bends ZrBr₆ groups"}, {"frequency_cm-1": 62, "symmetry": "A1u", "relative_intensity": null, "raman_active": false, "kinetic_energy": "Br 72%, Zr 28%", "motion": "shifts ZrBr₆ groups"}, {"frequency_cm-1": 67, "symmetry": "Eu (⊥ c)", "relative_intensity": 0, "raman_active": false, "kinetic_energy": "Br 94%", "motion": "bends ZrBr₆ groups"}, {"frequency_cm-1": 73, "symmetry": "B2u", "relative_intensity": null, "raman_active": false, "kinetic_energy": "Br 100%", "motion": "bends ZrBr₆ groups"}, {"frequency_cm-1": 74, "symmetry": "A2g", "relative_intensity": null, "raman_active": false, "kinetic_energy": "In 78%, Br 22%"}, {"frequency_cm-1": 92, "symmetry": "Eg", "relative_intensity": null, "raman_active": true, "kinetic_energy": "Br 100%", "motion": "bends ZrBr₆ groups"}, {"frequency_cm-1": 96, "symmetry": "Eg", "relative_intensity": null, "raman_active": true, "kinetic_energy": "Br 100%", "motion": "bends ZrBr₆ groups"}, {"frequency_cm-1": 103, "symmetry": "A1u", "relative_intensity": null, "raman_active": false, "kinetic_energy": "Br 88%", "motion": "bends ZrBr₆ groups"}, {"frequency_cm-1": 103, "symmetry": "A2u (∥ c)", "relative_intensity": 8, "raman_active": false, "kinetic_energy": "Br 74%, Zr 26%", "motion": "bends ZrBr₆ groups"}, {"frequency_cm-1": 105, "symmetry": "Eu (⊥ c)", "relative_intensity": 5, "raman_active": false, "kinetic_energy": "Br 75%, Zr 24%", "motion": "bends ZrBr₆ groups"}, {"frequency_cm-1": 105, "symmetry": "B1g", "relative_intensity": null, "raman_active": true, "kinetic_energy": "Br 100%", "motion": "bends ZrBr₆ groups"}, {"frequency_cm-1": 106, "symmetry": "Eu (⊥ c)", "relative_intensity": 7, "raman_active": false, "kinetic_energy": "Br 76%, Zr 22%", "motion": "bends ZrBr₆ groups"}, {"frequency_cm-1": 109, "symmetry": "B2g", "relative_intensity": null, "raman_active": true, "kinetic_energy": "Br 100%", "motion": "bends ZrBr₆ groups"}, {"frequency_cm-1": 158, "symmetry": "A1g", "relative_intensity": null, "raman_active": true, "kinetic_energy": "Br 100%", "motion": "stretches Zr–Br antisymmetrically"}, {"frequency_cm-1": 160, "symmetry": "B1g", "relative_intensity": null, "raman_active": true, "kinetic_energy": "Br 99%", "motion": "stretches Zr–Br antisymmetrically"}, {"frequency_cm-1": 162, "symmetry": "B2g", "relative_intensity": null, "raman_active": true, "kinetic_energy": "Br 100%", "motion": "stretches Zr–Br antisymmetrically"}, {"frequency_cm-1": 173, "symmetry": "A2g", "relative_intensity": null, "raman_active": false, "kinetic_energy": "Br 98%", "motion": "stretches Zr–Br antisymmetrically"}, {"frequency_cm-1": 200, "symmetry": "A2g", "relative_intensity": null, "raman_active": false, "kinetic_energy": "Br 100%", "motion": "stretches Zr–Br symmetrically"}, {"frequency_cm-1": 205, "symmetry": "A1g", "relative_intensity": null, "raman_active": true, "kinetic_energy": "Br 100%", "motion": "stretches Zr–Br symmetrically"}, {"frequency_cm-1": 219, "symmetry": "A2u (∥ c)", "relative_intensity": 46, "raman_active": false, "kinetic_energy": "Zr 59%, Br 41%", "motion": "stretches Zr–Br antisymmetrically"}, {"frequency_cm-1": 222, "symmetry": "Eu (⊥ c)", "relative_intensity": 6, "raman_active": false, "kinetic_energy": "Zr 59%, Br 40%", "motion": "stretches Zr–Br antisymmetrically"}, {"frequency_cm-1": 226, "symmetry": "Eu (⊥ c)", "relative_intensity": 100, "raman_active": false, "kinetic_energy": "Zr 60%, Br 40%", "motion": "stretches Zr–Br antisymmetrically"}, {"frequency_cm-1": 228, "symmetry": "A1u", "relative_intensity": null, "raman_active": false, "kinetic_energy": "Zr 60%, Br 40%", "motion": "stretches Zr–Br antisymmetrically"}]}, "ground_state": {"method": "r²SCAN+rVV10", "program": "dft", "energy_above_hull_meV_per_atom": 6, "magnetic_order": "none"}, "notes_on_the_results": {"notes": ["The Born charges, as means over directions and each element's atoms, are 2.17 for In, 4.62 for Zr and −1.49 for Br. A line's dipole needn't follow from the mean Born charges, since their principal values run from 1.64 to 2.58 for In and from −2.27 to −0.85 for Br.", "The polar mode at 14 cm⁻¹ is so soft that a small error in the forces would move it far.", "The lowest vibration at Γ, at 20i cm⁻¹, is too near zero to tell whether the crystal would distort.", "The remaining notes are on the crystal's structure and ground state.", "The crystal lies 6 meV per atom above another structure of this formula, one from OQMD in space group P2_1/c."]}, "run_times": {"this_property": ["r²SCAN+rVV10 finite-difference Γ-point phonons with their ground state (18 atoms, 36 k-points): 84 s on 16 vCPUs (AMD EPYC).", "r²SCAN DFPT permittivity and Born charges with their ground state (18 atoms, 36 k-points, further k-points of its own for the field's response): 27 s on 16 vCPUs (AMD EPYC).", "Together these used 30 vCPU-minutes."]}}